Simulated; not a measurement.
{"formula": "BaNiCuGe2", "space_group": "I-4m2", "property": "Bader charges", "method": {"name": "r²SCAN, with Bader's analysis of the density", "program": "our DFT code", "known_error": "In our tests on over 100 crystals, our DFT code's and VASP's mean charges of an element differed by 0.01 e in the median, and by about 0.3 e at most, in perchlorates, where our DFT code's match a calculation with all the electrons."}, "notes": ["A Bader charge is not an oxidation state: in a salt it's usually smaller, and in an alloy it also counts how the atoms share the space.", "Our own script averages the atoms' charges, and gives any maximum of the density on a bond between two like atoms of a non-metal or metalloid to those atoms.", "Electrons between the atoms, as in an electride, count as an atom's unless the density has a maximum there."], "structure": {"cell": {"a": 4.223, "c": 11.564}, "sites": [["Ba", "2a", 0, 0, 0], ["Ni", "2c", 0, 0.5, 0.25], ["Cu", "2d", 0, 0.5, 0.75], ["Ge", "4e", 0, 0, 0.345]], "relaxed_in": "r²SCAN", "starting_structure": "a calculated one from the Alexandria database"}, "values": {"mean_charges_e": {"Ba": 1.29, "Ni": -0.25, "Cu": -0.15, "Ge": -0.44}, "mean_basin_volumes_Å3": {"Ba": 26.3, "Ni": 15.6, "Cu": 15.2, "Ge": 23.0}}, "ground_state": {"method": "r²SCAN", "program": "our DFT code", "energy_above_hull_meV_per_atom": 62, "magnetic_order": "none"}, "run_times": {"this_property": ["Our DFT code, r²SCAN single point with Bader charges (5 atoms, 864 k-points): 28 s on 4 vCPUs (AMD EPYC)."]}}